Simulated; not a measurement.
{"formula": "InAs", "space_group": "P6_3mc", "property": "spin–orbit splittings at the band edges", "method": {"name": "r²SCAN with spin–orbit coupling", "program": "dft", "known_error": "In our tests on 11 semiconductors with no atom heavier than tellurium, r²SCAN's split-off energies were typically 5% under the measured ones (in Carrier and Wei, arXiv:cond-mat/0403409), while its gaps are usually too narrow, and its spin splittings have had only one test against measurement (Sakano et al., arXiv:1205.3005)."}, "notes": ["The bands, and so the gap, were made self-consistent with spin–orbit coupling, with no atom moved."], "caution": "Some of these results are doubtful; see the notes after them.", "structure": {"cell": {"a": 4.291, "c": 7.054}, "sites": [["In", "2b", "1/3", "2/3", 0], ["As", "2b", "1/3", "2/3", 0.3742]], "relaxed_in": "r²SCAN+rVV10", "starting_structure": "a calculated one from the Open Quantum Materials Database"}, "values": {"r²SCAN_gap_without_the_coupling_eV": 0.2, "r²SCAN_gap_with_the_coupling_eV": 0.1, "valence_top_at": "Γ", "conduction_bottom_at": "Γ", "valence_spin_splitting_meV": 0, "valence_spin_splitting_coefficient_α_eV_Å": 0.11, "conduction_spin_splitting_meV": 5, "conduction_spin_splitting_coefficient_α_eV_Å": 1.2}, "measured": ["Measured on InAs (wurtzite, P63mc): band gap 0.48 eV (nanostructure, 10 K, polarized photocurrent spectroscopy).", "Measured on InAs (wurtzite, P63mc): band gap 0.44 eV (nanostructure, 300 K, polarized photocurrent spectroscopy)."], "ground_state": {"method": "r²SCAN+rVV10", "program": "dft", "energy_above_hull_meV_per_atom": 7, "magnetic_order": "none"}, "notes_on_the_results": {"notes": ["In so narrow a gap the coupling may have inverted the bands, which this calculation doesn't check.", "r²SCAN's gap with the coupling, 0.10 eV, is well under HSE06's with spin–orbit coupling, 0.34, which can make the spin splittings many times too large.", "Without the coupling, the valence edge at Γ has three levels within 130 meV. With it, the second pair of levels there lies 79 meV lower than the first, and the third 390 meV lower. The closest fit to one threefold level has a split-off energy of 332 meV. That doesn't count as a value, since the coupling may have carried them past the other edge.", "Without the coupling, the conduction edge isn't a threefold level that lies clear of the other bands, so it gets no split-off energy.", "Spins at the valence edge: the band's two branches lie within 1 meV of each other. Near Γ they part by 2αk, with a linear coefficient α of 0.11 eV Å across [0 0 1] and next to nothing along it. The two branches carry next to no spin.", "Spins at the conduction edge: the band's two branches lie 4.8 meV apart. Near Γ they part by 2αk, with a linear coefficient α of 1.18 eV Å across [0 0 1] and next to nothing along it. The spins circle round the point at right angles to k, in Rashba's pattern. Their component along any one axis makes up at most 50% of their squared length, with each direction of k weighted by its splitting squared.", "The remaining notes are on the crystal's structure and ground state.", "The crystal lies 7 meV per atom above another structure of this formula, a measured one (COD 1537448) in space group F-43m.", "In r²SCAN+rVV10, a gap as narrow as this crystal's is often half the real one, or less."]}, "run_times": {"this_property": ["r²SCAN single point, 2 runs (4 atoms): 5 s (108 k-points) and 7 s (486 k-points) on 4 vCPUs (Intel Xeon).", "r²SCAN single point with band energies, 2 runs (4 atoms, 245 k-points): 11 s (bands at 3 k-points) and 19 s (bands at 112 k-points) on 4 vCPUs (Intel Xeon).", "r²SCAN+SOC single point with band energies (4 atoms, 196 k-points, with a search for the band edges): 21 s on 16 vCPUs (AMD EPYC).", "Together these used 8.4 vCPU-minutes."]}}